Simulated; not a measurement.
{"formula": "BaCu2P2Se6", "space_group": "P-1", "property": "relaxed structure and formation energy", "method": {"name": "r²SCAN+rVV10", "program": "dft"}, "notes": ["A learned potential took the relaxation's first steps, and DFT finished it. No distortion of lower symmetry was looked for, except any that an order of spins or orbitals brings, so the crystal may be unstable against one.", "The hull is built from a list of measured and predicted phases of these elements, in the same method. Most of those were relaxed by a learned potential and then loosely by DFT, which in a few left the potential's cell as it was.", "In our tests the cohesive energies of 22 transition metals missed by 0.4 eV per atom on average, and a compound carries its elements' errors in proportion.", "A label such as Se1 counts that element's sites, in the structure's order.", "The formation energy is relative to bcc Ba, fcc Cu, black P (measured enthalpies usually start from red P or else from white P, which lies higher) and trigonal Se.", "Our list of phases has no other structure of this formula, so none was compared.", "r²SCAN+rVV10 puts Cu's and Ag's filled d levels too high, so such a compound's gap is typically 0.6 to 1.1 eV too narrow, and can close."], "values": {"formation_energy_eV_per_atom": -0.545, "energy_above_hull_meV_per_atom": 107, "cohesive_energy_eV_per_atom": 3.62, "band_gap_eV": 1.34, "gap_is_direct": false, "least_direct_gap_eV": 1.53, "density_g_per_cm3": 4.69, "volume_Å3_per_atom": 25.78, "magnetic_order": "none", "dimensions_of_bonding": 3, "is_polar": false, "nearest_neighbours_Å": {"P–Se": 2.16, "Cu–Se": 2.34, "Ba–Se": 3.28}, "neighbours": {"Ba": "8 Se at 3.28 to 3.68 Å [2 more Se at 4.38 Å]", "Cu": "4 Se at 2.34 to 2.66 Å, 1 Cu at 2.57 Å and 1 P at 2.65 Å [1 more P at 3.28 Å]", "P": "3 Se (1 at 2.16, 1 at 2.22 and 1 at 2.25 Å), 1 P at 2.27 Å and 1 Cu at 2.65 Å", "Se1": "1 P at 2.16 Å, 1 Cu at 2.51 Å (P–Se–Cu 69°) and 1 Ba at 3.28 Å", "Se2": "1 P at 2.22 Å, 2 Cu at 2.34 and 2.66 Å and 1 Ba at 3.53 Å", "Se3": "1 P at 2.25 Å, 1 Cu at 2.44 Å (P–Se–Cu 89°) and 2 Ba at 3.39 and 3.68 Å"}, "shortest_distances_of_other_pairs_Å": {"Ba–Cu": 3.71}, "lowest_mixture_of_other_formulas": [{"formula": "Cu3PSe4", "space_group": "Pmn2_1", "share_of_atoms": 0.485, "formation_energy_eV_per_atom": -0.195, "structure_is_from": "the Materials Project"}, {"formula": "Ba2P2Se6", "space_group": "P2_1/c", "share_of_atoms": 0.455, "formation_energy_eV_per_atom": -1.215, "structure_is_from": "the Materials Project"}, {"formula": "PSe", "space_group": "P2_1/c", "share_of_atoms": 0.061, "formation_energy_eV_per_atom": -0.082, "structure_is_from": "the Materials Project"}], "energy_above_that_mixture_meV_per_atom": 107}, "structure": {"cell": {"a": 6.338, "b": 6.912, "c": 7.337, "alpha": 101.7, "beta": 106.45, "gamma": 105.33}, "sites": [["Ba", "1a", 0, 0, 0], ["Cu", "2i", 0.1659, 0.9255, 0.5514], ["P", "2i", 0.111, 0.4696, 0.6348], ["Se", "2i", 0.1386, 0.6731, 0.2402], ["Se", "2i", 0.2857, 0.2625, 0.5156], ["Se", "2i", 0.3554, 0.7975, 0.8164]], "relaxed_in": "r²SCAN+rVV10", "before_relaxation": {"source": "a calculated one from the Alexandria database", "space_group": "P-1", "cell": {"a": 6.559, "b": 6.969, "c": 7.534, "alpha": 102.67, "beta": 107.33, "gamma": 103.94}, "sites": [["Ba", "1a", 0, 0, 0], ["Cu", "2i", 0.1609, 0.9236, 0.5533], ["P", "2i", 0.1102, 0.4705, 0.6342], ["Se", "2i", 0.1302, 0.6676, 0.2433], ["Se", "2i", 0.2835, 0.2587, 0.5197], ["Se", "2i", 0.347, 0.7994, 0.8162]]}}, "notes_on_the_results": {"notes": ["Through its 8 Se, Ba shares edges with 2 Ba and 4 Cu, and corners with 2 Cu and 8 P. Through its 4 Se, Cu shares edges with 2 Ba, 1 Cu and 1 P, and corners with 1 Ba and 2 P. Through its 3 Se, P shares an edge with 1 Cu, and corners with 4 Ba and 2 Cu.", "No moments survive from a start with parallel spins.", "The band gap is indirect, from the zone-boundary point k = (0.5, 0, −0.5) to the zone-boundary point k = (0, 0, 0.5). The least direct gap lies at the zone-boundary point k = (0, 0.5, 0). Here k is in the reciprocal axes of the conventional cell."], "on_the_method": {"known_error": "On compounds with a large volume per atom in our tests, it missed measured formation enthalpies by 0.06 eV per atom and volumes by 1.7% on average. Its competing phases and elements may have used any of our builds. Put on one zero, their energies agreed within 0.13 meV per atom in nine of ten, but about one magnetic run in fifty ended in another state."}}, "run_times": {"relaxation_and_ground_state": ["The learned potential PET-MAD, first guess at the structure, which DFT may not use (11 atoms): 14 s on 4 vCPUs (AMD EPYC).", "r²SCAN+rVV10 single point, 2 runs (11 atoms): 9 s (36 k-points, spin-polarised) and 9 s (150 k-points) on 16 vCPUs (AMD EPYC).", "r²SCAN+rVV10 relaxation (11 atoms, 36 k-points, 11 steps): 19 s on 16 vCPUs (AMD EPYC).", "r²SCAN+rVV10 single point with band energies, 2 runs (11 atoms, 36 k-points): 10 s (bands at 66 k-points) and 18 s (bands at 156 k-points) on 16 vCPUs (AMD EPYC).", "r²SCAN+rVV10 single point with band energies (11 atoms, 36 k-points, bands at 15 k-points): 15 s on 4 vCPUs (AMD EPYC).", "Together these used 19 vCPU-minutes."]}}